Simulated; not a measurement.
{"formula": "LaNb3O9", "space_group": "C2", "property": "band gap", "method": {"name": "HSE06, without phonons or spin–orbit coupling, but for the values that name the coupling", "program": "dft", "known_error": "In our tests on 25 oxides of early transition metals to which it gave 2 to 4 eV, HSE06 missed the measured gap, mostly an edge of absorption, by 0.4 eV on average, and was usually too wide."}, "notes": ["Whether the gap is direct is left open, since the calculated cell is nearly 3 copies of a smaller one, whose bands it folds together."], "caution": "The crystal's structure or ground state is in some doubt; see the notes after the results.", "structure": {"cell": {"a": 16.776, "b": 5.578, "c": 9.688, "beta": 125.5}, "sites": [["La", "4c", 0.1691, 0, 0.3373], ["Nb", "4c", 0.0755, 0.501, 0.4109], ["Nb", "4c", 0.0844, 1.0042, 0.9174], ["Nb", "4c", 0.2479, 1.0007, 0.762], ["O", "2a", 0, 0.9838, 0], ["O", "2b", 0, 0.4761, 0.5], ["O", "4c", 0.0092, 0.2203, 0.2527], ["O", "4c", 0.009, 0.7403, 0.249], ["O", "4c", 0.164, 0.7403, 0.0972], ["O", "4c", 0.1659, 0.2214, 0.0984], ["O", "4c", 0.1662, 0.978, 0.8364], ["O", "4c", 0.1734, 0.2219, 0.5761], ["O", "4c", 0.1736, 0.7238, 0.5767], ["O", "4c", 0.1751, 0.4663, 0.3512]], "relaxed_in": "r²SCAN", "starting_structure": "a calculated one from the Alexandria database"}, "values": {"band_gap_eV": 3.54, "gap_type": null, "least_direct_gap_eV": null, "band_gap_with_spin_orbit_eV": 3.53}, "measured": ["Measured on LaNb3O9 (perovskite): band gap 3.22 eV."], "ground_state": {"method": "r²SCAN", "program": "dft", "energy_above_hull_meV_per_atom": 25, "band_gap_eV": 2.6, "magnetic_order": "none"}, "notes_on_the_results": {"notes": ["The gap with spin–orbit coupling is HSE06's, less the 0.01 eV that the coupling takes from the gap in r²SCAN on this structure.", "The remaining notes are on the crystal's structure and ground state.", "The crystal lies 25 meV per atom above another structure of this formula, one from Alexandria in space group P2_1/m."]}, "run_times": {"this_property": ["HSE06 single point with band energies (26 atoms, 36 k-points, bands at 7 k-points): 79 s on 16 vCPUs (AMD EPYC).", "r²SCAN+SOC single point with band energies (26 atoms, 36 k-points, with a search for the band edges over many further k-points): 2.5 min on 16 vCPUs (AMD EPYC).", "Together these used 60 vCPU-minutes.", "Of these, the runs added for a study of the band edges with spin–orbit coupling (methods run: r²SCAN+SOC) used 39 vCPU-minutes.", "A calculation may also rest on runs that weren't added for it."]}}